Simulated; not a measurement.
{"formula": "Na2PrErSe4", "space_group": "P2/m", "property": "effective masses", "method": {"name": "r²SCAN+rVV10 without spin–orbit coupling or phonons, as the bare bands' conductivity masses, averaged over each edge's carriers at 300 K", "program": "Our DFT code and BoltzTraP2 26.3.1", "known_error": "We have no test with 4f electrons in the core, and in our tests against HSE06 with spin–orbit coupling, r²SCAN's mean masses were 8% off for the electrons of 12 semiconductors and 13% off for the holes of nine, which were mostly too light."}, "notes": ["A carrier's mass is the harmonic mean over directions.", "The distance to the next band is the least at one k-point, among the states within 0.1 eV of the edge.", "Real 4f levels, which are left out, can lie within the gap, and then take the place of a band edge.", "Coordinates of k are in the reciprocal axes of the conventional cell.", "The remaining notes are on the crystal's structure and ground state.", "Pr and Er are calculated as trivalent, with their 4f electrons held in the core, so those moments and levels are left out. Their PAW files are pslibrary's, regenerated with an added f projector that was set by agreement with VASP.", "The gap in r²SCAN+rVV10 is usually too narrow, but the 4f levels that are left out, above all Pr's and Tb's, can really lie inside a wide gap, and make the real one narrower still."], "structure": {"cell": {"a": 7.24, "b": 4.173, "c": 7.286, "beta": 109.31}, "sites": [["Na", "1a", 0, 0, 0], ["Na", "1e", 0.5, 0.5, 0], ["Pr", "1f", 0, 0.5, 0.5], ["Er", "1g", 0.5, 0, 0.5], ["Se", "2m", 0.258, 0, 0.7391], ["Se", "2n", 0.2664, 0.5, 0.2668]], "relaxed_in": "r²SCAN+rVV10", "starting_structure": "a calculated one from the Alexandria database"}, "values": {"electron_mass_mₑ": 0.52, "electron_masses_by_direction_mₑ": {"along b": 0.42, "at 3° from the normal to the bc plane": 0.49, "at 3° from c": 0.75}, "electron_density_of_states_mass_mₑ": 0.93, "effective_density_of_conduction_states_at_300_K_per_cm3": 2.3e+19, "conduction_bottom_at": "zone-boundary point k = (0.5, 0.5, −0.5)", "distance_to_the_next_conduction_band_eV": 0.06, "hole_mass_mₑ": 0.93, "hole_masses_by_direction_mₑ": {"along a": 0.76, "along b": 0.78, "normal to the ab plane": 1.6}, "hole_density_of_states_mass_mₑ": 1.6, "effective_density_of_valence_states_at_300_K_per_cm3": 5.1e+19, "valence_top_at": "Γ", "distance_to_the_next_valence_band_eV": 0.0}, "ground_state": {"method": "r²SCAN+rVV10", "program": "our DFT code", "energy_above_hull_meV_per_atom": 11, "magnetic_order_without_4f_moments": "none"}, "notes_on_the_results": {"notes": ["The conduction band comes within 0.02 eV of its bottom at Γ too."]}, "run_times": {"this_property": ["Our DFT code, r²SCAN+rVV10 single point with band energies, 2 runs (8 atoms, 48 k-points): 17 s (bands at 14 k-points) and 28 s (bands at 78 k-points) on 4 vCPUs (Intel Xeon).", "Our DFT code, r²SCAN+rVV10 single point with band energies, 4 runs (8 atoms, 48 k-points): from 14 s to 23 s (both of those: bands at 320 k-points) on 16 vCPUs (Intel Xeon), summing to 68 s.", "BoltzTraP2, band interpolation and Boltzmann transport (8 atoms, 5 bands, 602 irreducible k-points): 23 s on 4 vCPUs (AMD EPYC).", "Together these used 23 vCPU-minutes."]}}